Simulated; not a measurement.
{"title": "H₂O breaking the Si–Si dimer bond of (*Si)₂(*SiH)Si(OH), with NH₃ as the proton's relay, on Si(100)-(2×1), with one H on each dimer atom", "sort": "cleavage of a dimer bond", "process": "chemical etching, by neutral molecules or atoms in a vacuum, with no ions, light or solvent", "equation": "(*Si)₂(*SiH)Si(OH) + H₂O(g) + NH₃(g) → (*Si)₂Si(OH)₂ + *SiH₂ + NH₃(g)", "notation": "A star marks an atom that is bound to the rest of the solid, a dot a dangling bond, and (g) one molecule or atom in the gas.", "surface": "Si(100)-(2×1), with one H on each dimer atom. On the reacting Si atom, OH took the place of H.", "molecules": ["H₂O, water", "NH₃, ammonia"], "series": [{"series": "A molecule breaks one of a surface atom's bonds (the etchant: H₂O; the surface: Si(100)-(2×1), with one H on each dimer atom; the site: 1; the bond: to *SiH (a dimer bond); the atom's end groups: (OH); the atom's bonds to the solid: 3)", "what_changes": "the proton's relay", "here": "NH₃"}, {"series": "A molecule breaks one of a surface atom's bonds (the etchant: H₂O; the proton's relay: NH₃; the surface: Si(100)-(2×1), with one H on each dimer atom; the site: 1; the atom's end groups: (OH); the atom's bonds to the solid: 3; the kind of bond: one to the solid)", "what_changes": "the bond", "here": "to *SiH (a dimer bond)"}, {"series": "A molecule breaks one of a surface atom's bonds (the etchant: H₂O; the proton's relay: NH₃; the atom's end groups: (OH); the atom's bonds to the solid: 3; the kind of bond: one to the solid)", "what_changes": "the surface and its site, and where an atom has unlike bonds the one that breaks", "here": "Si(100)-(2×1), with one H on each dimer atom; site 1; (*Si)₂(*SiH)Si(OH); bond to *SiH (a dimer bond)"}, {"series": "A molecule breaks one of a surface atom's bonds (the etchant: H₂O; the proton's relay: NH₃; the surface: Si(100)-(2×1), with one H on each dimer atom; the site: 1; the atom's end groups at first: (OH); the kind of bond: one to the solid; the earlier steps' gas: H₂O)", "what_changes": "the number of earlier steps on that atom, and where an atom has unlike bonds the one that breaks", "here": "0, (*Si)₂(*SiH)Si(OH), bond to *SiH (a dimer bond)"}], "method": {"slab": "The slab was cut from the bulk crystal, with 7 atomic layers and an H-capped back. The lowest 2 layers and their H are held. For this record DFT relaxed all but the 32 held atoms of the slab's 81 (Si₅₆H₂₄O), in a periodic cell of 10.87 by 10.87 Å at 90° (1.18 nm²) that is 27.5 Å high.", "dft": "Plane-wave PAW DFT, with a cutoff of 540 eV (around which the plane waves fade out), a 2×2 mesh of k-points shifted from Γ by 0.5 and 0.5 of a step, Gaussian smearing of 0.01 eV and a dipole correction. Each gas is one molecule in a box, at the same cutoff. Structures were converged on r²SCAN+rVV10's own forces, to 0.03 eV/Å unless a doubt says otherwise, by our optimiser, in which a learned potential only chooses the next point. Each energy is then a single point with a search for lower electronic states, magnetic ones included. The values in HSE06-D3(BJ), rev-vdW-DF2, RPBE and ωB97M-V are such single points on r²SCAN+rVV10's structures, and not those methods' own minima or saddles. RPBE has no dispersion term, so can put a state that dispersion binds, as it does a large adsorbed molecule, far too high.", "search": "Paths were searched with the potential PET-MAD (PET-MAD-S 1.6, learned from r²SCAN without spin), with D3(BJ) added. From 1 choice of reacting atoms it relaxed 179 poses with the bonds half made, tried to climb from 27 of them to saddles, and drove the bonds from 16 other starts, and found 32 paths, repeats included. 6 of the lowest paths were then tried in DFT. The record gives one that runs downhill from the gas if there is one, and otherwise the lowest, preferring those without side reactions. Each saddle has a negative curvature in DFT, and was followed down on both sides. A lower path, or another reaction altogether, may exist. Any barrier between the gas and the path's start wasn't searched for in DFT. Beside those counts, a second search from 39 new starts, with another learned potential, offered DFT two further paths. The lowest product was also sought by a second search, from new starts. Adsorbed forms were then sought again, by 236 relaxations on PET-MAD, this time also keeping those in which a proton passes to a base. DFT relaxed none of the new forms. DFT also relaxed an adsorbed form that an earlier search had met on this surface, for this step or another. That gave the adsorbed complex.", "clusters": "A value “on a cluster” is the slab's in ωB97M-V, plus the named method's less ωB97M-V's on H19NO2Si9, which is cut from each structure around the reacting atoms, with H on its 12 cut bonds. A gas is its own cluster. Those runs are the DFT code's, all-electron and scalar-relativistic, with the functionals in x2c-TZVPPall with added diffuse functions, and with no counterpoise correction. CCSD(T) is on restricted Hartree–Fock orbitals, with a frozen core and frozen natural orbitals, in x2c-TZVPPall, and MP2 adds the step to x2c-QZVPPall with diffuse functions, without extrapolating. Whatever the cluster leaves out, such as most of a molecule's binding by dispersion, stays the hybrid's. As a test of the cut, the change from r²SCAN+rVV10 to ωB97M-V in the reaction energy differs by 0.04 eV between cluster and slab, or 4% of that value.", "zero_point_terms": "They are harmonic, from the vibrations of 16 atoms at and around the reacting bonds, with all the others held.", "warnings": "The optimiser's points go through the program's interface for dynamics, which can warn of a trajectory's energy whenever the search jumps to an unrelated structure. A real change of electronic state at a given structure shows against its single point, and is then listed as a doubt."}, "known_errors": ["Where 17 saddles from the same search were set against experiments, mostly for small molecules on silicon and metals, r²SCAN+rVV10's energy from the gas was off by 0.38 eV on average (70% of their mean size), and too low in 16. Against seven measured activation energies of eliminations from silanes, halodisilanes and germanes in the gas, r²SCAN+rVV10 with zero-point terms was off by 0.18 eV on average (8%), and missed our mark on the changes between like reactions (0.28 eV off, or about 100% of their mean size). On those molecules ωB97M-V (7%) and CCSD(T) (5%) met our marks. The highest step of one atom's removal didn't predict the measured activation energies of eight whole etches of Si and SiO₂, and missed our mark. Three of those, all by halogens or their atoms, had a stage for which no path to a stable product was found, and the other five were off by 0.8 eV on average (about 80%).", "In a random 44 steps with a whole barrier, a harder search from another seed moved that by a mean 0.04 eV (3%), and lowered no highest saddle by over 0.05 eV, but in two it found only a barrier 0.3 or 0.5 eV (5 or 48%) higher. Of eight with a partial or stray path, it lowered one by 1.05 eV (75% of those barriers' mean). Of 11 with no barrier, it gave a saddle in one. ", "Energies are electronic ones, extrapolated to no smearing, with no zero-point, thermal or entropy terms and no spin–orbit coupling. They hold for this slab and coverage, and the slab's size wasn't varied for this case.", "A lower adsorbed form may still lie nearby. "], "doubts": ["This is the flat monohydride, whereas a wafer that was last cleaned in HF is rougher and richer in H.", "Some of these results are doubtful; see the notes after them."], "reacting_bonds": {"mechanism_searched": "The reacting Si atom gains OH, and the Si atom from which it parts gains H. The proton goes by way of NH₃, which takes it and gives up one of its own.", "site_and_mechanism": "by a relay", "bonds_to_form": ["Si49–O82", "N85–H83", "Si52–H86"], "bonds_to_break": ["O82–H83", "N85–H86", "Si49–Si52"]}, "outcome": "One saddle was found on the path.", "values": [{"quantity": "barrier, for a part of the step", "definition": "The energy of the saddle less that of the adsorbed complex. The path itself starts 0.12 eV above the latter, and no barrier between those two was calculated.", "eV": {"CCSD(T) on a cluster": 1.12, "HSE06-D3(BJ)": 0.97, "rev-vdW-DF2": 0.97, "RPBE": 1.18, "ωB97M-V": 1.02}, "zero_point_term_to_add_eV": {"r²SCAN+rVV10": 0.04}}, {"quantity": "saddle's energy from the gas, for a part of the step", "definition": "The energy of the saddle less that of the reactants apart. It's negative where the saddle lies below the gas's level.", "eV": {"CCSD(T) on a cluster": 0.13, "HSE06-D3(BJ)": -0.06, "rev-vdW-DF2": -0.04, "RPBE": 0.91, "ωB97M-V": 0.02}, "zero_point_term_to_add_eV": {"r²SCAN+rVV10": 0.21}}, {"quantity": "reverse barrier, for a part of the step", "definition": "The energy of the saddle less that of the path's end.", "eV": {"CCSD(T) on a cluster": 1.82, "HSE06-D3(BJ)": 1.5, "rev-vdW-DF2": 1.52, "RPBE": 1.58, "ωB97M-V": 1.79}, "zero_point_term_to_add_eV": {"r²SCAN+rVV10": 0.1}}, {"quantity": "adsorption energy", "definition": "The energy of the adsorbed complex less that of the reactants apart. It's negative where the gas binds, before it reacts. Only places near the reacting sites were searched.", "eV": {"r²SCAN+rVV10": -1.07, "CCSD(T) on a cluster": -0.99, "HSE06-D3(BJ)": -1.03, "rev-vdW-DF2": -1.01, "RPBE": -0.27, "ωB97M-V": -1.0}, "agreement": "The slab's 4 methods with dispersion agree on the sign, and span 0.07 eV, or 7% of r²SCAN+rVV10's value. RPBE, without dispersion, has the same sign as r²SCAN+rVV10.", "zero_point_term_to_add_eV": {"r²SCAN+rVV10": 0.17}}, {"quantity": "reaction energy", "definition": "The energy of the products apart less that of the reactants apart. It's negative where the step releases energy. The surface after was relaxed from this path's end, and may not be in its lowest form.", "eV": {"r²SCAN+rVV10": -1.12, "CCSD(T) on a cluster": -1.16, "HSE06-D3(BJ)": -0.98, "rev-vdW-DF2": -0.99, "RPBE": -0.39, "ωB97M-V": -1.23}, "agreement": "The slab's 4 methods with dispersion agree on the sign, and span 0.25 eV, or 22% of r²SCAN+rVV10's value. RPBE, without dispersion, has the same sign as r²SCAN+rVV10.", "zero_point_term_to_add_eV": {"r²SCAN+rVV10": 0.02}}, {"quantity": "reaction energy before anything leaves", "definition": "The energy of the path's end less that of the reactants apart.", "eV": {"r²SCAN+rVV10": -1.7, "CCSD(T) on a cluster": -1.69, "HSE06-D3(BJ)": -1.55, "rev-vdW-DF2": -1.56, "RPBE": -0.67, "ωB97M-V": -1.77}, "agreement": "The slab's 4 methods with dispersion agree on the sign, and span 0.22 eV, or 13% of r²SCAN+rVV10's value. RPBE, without dispersion, has the same sign as r²SCAN+rVV10.", "zero_point_term_to_add_eV": {"r²SCAN+rVV10": 0.11}}, {"quantity": "desorption energy of what leaves", "definition": "The energy of the products apart less that of the path's end. It includes the surface's relaxation afterwards, and no barrier to it was searched for.", "eV": {"r²SCAN+rVV10": 0.58, "CCSD(T) on a cluster": 0.54, "HSE06-D3(BJ)": 0.58, "rev-vdW-DF2": 0.57, "RPBE": 0.27, "ωB97M-V": 0.54}, "agreement": "The slab's 4 methods with dispersion agree on the sign, and span 0.04 eV, or 7% of r²SCAN+rVV10's value. RPBE, without dispersion, has the same sign as r²SCAN+rVV10.", "zero_point_term_to_add_eV": {"r²SCAN+rVV10": -0.09}}], "notes": ["Where two minima follow each other on the path, the saddle between them wasn't located. They can differ in conformation or in bonding.", "A separate search over sites and conformers found no product of this equation alone that lies more than 0.05 eV below this path's.", "No rate is given, since the barrier or the vibrations that were calculated don't support one.", "HSE06-D3(BJ)'s values are less sure, since the program warned of the saddle (dispersion reference change)."], "states": {"about": "All of these are r²SCAN+rVV10's, unless a key names another method. An atom's number is its place in the cell, and a bonded neighbour is any atom within about 1.3 times the sum of the covalent radii, which at a saddle can be a mere contact. Energies count from the surface before the step, with any arriving gas far away. An imaginary wavenumber is from DFT's curvature along a direction that the optimiser's model gave, so its size is a lower limit. Stiff vibrations are the harmonic ones above 1300 cm⁻¹, of the atoms around the reacting bonds alone. Bader's charges are left out where their basins were doubtful, and on a slab with covalent bonds between like atoms, where their signs can mislead. Löwdin's are on another scale, and are too positive by the electrons that their orbitals miss, as their mean shows. A slab's gap and edges are those of the whole thin slab at its k-points, surface states and underside included, so they aren't the material's own. Those points omit Γ, so they can overstate even the slab's gap, and serve only to compare states. Where a molecule has no bound empty level, its LUMO is a state of its box. The dipole is the whole cell's, and is positive where its positive end is on top.", "in_order": [{"state": "the surface before the step", "is": "a minimum", "lengths_Å": {"Si49–Si52": 2.42}, "stiff_vibrations_per_cm": [2146, 3843], "bonded_neighbours_Å": {"Si49": "O80 1.66, Si41 2.35, Si48 2.36, Si52 2.42", "Si52": "H75 1.50, Si43 2.35, Si44 2.35, Si49 2.42"}, "loewdin_charges_e": {"Si49": 0.63, "Si52": 0.1, "mean of all atoms": 0.04}, "gap_eV": {"r²SCAN+rVV10": 1.65, "HSE06-D3(BJ)": 2.09}, "band_edges_from_the_vacuum_eV": {"r²SCAN+rVV10": {"highest_filled": -5.12, "lowest_empty": -3.47}, "HSE06-D3(BJ)": {"highest_filled": -5.38, "lowest_empty": -3.29}}, "dipole_e_Å": 0.11}, {"state": "the first arriving gas", "is": "a molecule of H₂O", "lengths_Å": {"O82–H83": 0.96}, "stiff_vibrations_per_cm": [1642, 3811, 3913], "bonded_neighbours_Å": {"O82": "H83 0.96, H84 0.96", "H83": "O82 0.96"}, "loewdin_charges_e": {"O82": -0.73, "H83": 0.43, "mean of all atoms": 0.04}, "homo_lumo_gap_eV": {"r²SCAN+rVV10": 7.22, "HSE06-D3(BJ)": 7.97}}, {"state": "the second arriving gas", "is": "a molecule of NH₃", "lengths_Å": {"N85–H86": 1.01}, "stiff_vibrations_per_cm": [1670, 1671, 3475, 3593, 3593], "bonded_neighbours_Å": {"N85": "H87 1.01, H86 1.01, H88 1.01", "H86": "N85 1.01"}, "loewdin_charges_e": {"N85": -0.82, "H86": 0.33, "mean of all atoms": 0.04}, "homo_lumo_gap_eV": {"r²SCAN+rVV10": 6.23, "HSE06-D3(BJ)": 6.76}}, {"state": "the adsorbed complex", "is": "a minimum off the path, the lowest that was found with the gas whole, which may lie at another site", "energy_eV": -1.07, "lengths_Å": {"N85–H83": 3.12, "O82–H83": 0.98, "N85–H86": 1.01, "N85–H81": 1.65, "H83–O80": 1.84}, "bonded_neighbours_Å": {"O80": "H81 1.02, Si49 1.65", "H81": "O80 1.02", "O82": "H84 0.96, H83 0.98", "H83": "O82 0.98", "N85": "H88 1.01, H86 1.01, H87 1.02", "H86": "N85 1.01"}, "loewdin_charges_e": {"O80": -0.76, "H81": 0.37, "O82": -0.73, "H83": 0.39, "N85": -0.72, "H86": 0.32, "mean of all atoms": 0.04}, "gap_eV": {"r²SCAN+rVV10": 1.65, "HSE06-D3(BJ)": 2.08}, "dipole_e_Å": 0.3}, {"state": "the path's start", "is": "a minimum", "energy_eV": -0.96, "lengths_Å": {"Si49–O82": 3.67, "N85–H83": 1.81, "Si52–H86": 3.63, "O82–H83": 0.99, "N85–H86": 1.01, "Si49–Si52": 2.43}}, {"state": "intermediate 1", "is": "a minimum", "lengths_Å": {"Si49–O82": 1.78, "N85–H83": 1.1, "Si52–H86": 2.96, "O82–H83": 1.51, "N85–H86": 1.02, "Si49–Si52": 2.8}}, {"state": "the saddle", "is": "a saddle", "lengths_Å": {"Si49–O82": 1.76, "N85–H83": 1.09, "Si52–H86": 2.88, "O82–H83": 1.53, "N85–H86": 1.02, "Si49–Si52": 2.96}, "angles_deg": {"H83–O82–Si49": 107, "Si52–Si49–O82": 79, "O82–H83–N85": 172, "H86–N85–H83": 107, "N85–H86–Si52": 119, "Si49–Si52–H86": 80}, "imaginary_wavenumber_per_cm": 43, "bonded_neighbours_Å": {"Si49": "O80 1.70, O82 1.76, Si48 2.34, Si41 2.37", "Si52": "H75 1.53, Si44 2.34, Si43 2.34", "O82": "H84 0.97, Si49 1.76", "H83": "N85 1.09", "N85": "H88 1.01, H86 1.02, H87 1.03, H83 1.09", "H86": "N85 1.02"}, "loewdin_charges_e": {"Si49": 0.89, "Si52": -0.18, "O82": -0.73, "H83": 0.35, "N85": -0.54, "H86": 0.38, "mean of all atoms": 0.04}, "gap_eV": {"r²SCAN+rVV10": 1.57, "HSE06-D3(BJ)": 1.97}, "dipole_e_Å": 1.05}, {"state": "intermediate 2", "is": "a minimum", "energy_eV": -0.55, "lengths_Å": {"Si49–O82": 1.67, "N85–H83": 1.03, "Si52–H86": 2.14, "O82–H83": 1.89, "N85–H86": 1.12, "Si49–Si52": 4.07}}, {"state": "the path's end", "is": "a minimum", "energy_eV": -1.7, "lengths_Å": {"Si49–O82": 1.62, "N85–H83": 1.01, "Si52–H86": 1.48, "O82–H83": 3.27, "N85–H86": 2.96, "Si49–Si52": 4.2}, "bonded_neighbours_Å": {"Si49": "O82 1.62, O80 1.66, Si48 2.35, Si41 2.35", "Si52": "H86 1.48, H75 1.50, Si43 2.35, Si44 2.35", "O82": "H84 1.00, Si49 1.62", "H83": "N85 1.01", "N85": "H88 1.01, H83 1.01, H87 1.01", "H86": "Si52 1.48"}, "loewdin_charges_e": {"Si49": 1.1, "Si52": 0.28, "O82": -0.77, "H83": 0.34, "N85": -0.74, "H86": -0.06, "mean of all atoms": 0.04}, "gap_eV": {"r²SCAN+rVV10": 1.69, "HSE06-D3(BJ)": 2.13}, "dipole_e_Å": 0.54}, {"state": "the surface after the step", "is": "a minimum", "lengths_Å": {"Si49–O82": 1.65, "Si52–H86": 1.48, "Si49–Si52": 4.23}, "stiff_vibrations_per_cm": [2157, 2221, 3820, 3822], "bonded_neighbours_Å": {"Si49": "O82 1.65, O80 1.65, Si48 2.34, Si41 2.35", "Si52": "H86 1.48, H75 1.49, Si43 2.35, Si44 2.35", "O82": "H84 0.96, Si49 1.65", "H86": "Si52 1.48"}, "loewdin_charges_e": {"Si49": 1.09, "Si52": 0.29, "O82": -0.75, "H86": -0.06, "mean of all atoms": 0.04}, "gap_eV": {"r²SCAN+rVV10": 1.7, "HSE06-D3(BJ)": 2.14}, "band_edges_from_the_vacuum_eV": {"r²SCAN+rVV10": {"highest_filled": -4.96, "lowest_empty": -3.26}, "HSE06-D3(BJ)": {"highest_filled": -5.21, "lowest_empty": -3.07}}, "dipole_e_Å": 0.21}, {"state": "the leaving gas", "is": "a molecule of NH₃", "lengths_Å": {"N85–H83": 1.01}, "stiff_vibrations_per_cm": [1670, 1671, 3473, 3593, 3593], "bonded_neighbours_Å": {"H83": "N85 1.01", "N85": "H87 1.01, H88 1.01, H83 1.01"}, "loewdin_charges_e": {"H83": 0.33, "N85": -0.82, "mean of all atoms": 0.04}, "homo_lumo_gap_eV": {"r²SCAN+rVV10": 6.23, "HSE06-D3(BJ)": 6.76}}]}, "structures": {"about": "Positions in Å of the reacting groups and the atoms that hold them, with the vacuum along +z. The minima and saddles are r²SCAN+rVV10's. The slab is periodic in its plane, so two bonded atoms may be printed a cell apart.", "the path's start": "Si41 4.15 6.72 13.73; Si43 4.01 1.43 13.72; Si44 6.72 4.15 13.72; Si48 1.44 4.01 13.73; Si49 3.22 4.95 14.98; Si52 4.92 3.23 14.93; H75 5.31 2.83 16.32; O80 2.84 5.44 16.50; O82 3.05 3.55 18.36; H83 3.97 3.91 18.50; H84 3.16 2.64 18.09; N85 5.35 5.07 18.44; H86 6.19 4.78 17.96; H87 4.90 5.76 17.85; H88 5.64 5.54 19.29", "the saddle": "Si41 4.14 6.69 13.74; Si43 4.04 1.44 13.75; Si44 6.71 4.10 13.73; Si48 1.42 4.00 13.73; Si49 2.77 5.32 15.11; Si52 4.89 3.27 14.94; H75 5.46 2.76 16.26; O80 1.83 6.66 15.56; O82 2.87 4.78 16.78; H83 4.22 5.24 17.33; H84 3.02 3.82 16.76; N85 5.25 5.52 17.59; H86 5.86 4.80 17.18; H87 5.48 6.42 17.15; H88 5.39 5.57 18.59", "the path's end": "Si41 4.12 6.75 13.74; Si43 4.03 1.40 13.75; Si44 6.76 4.12 13.74; Si48 1.38 4.03 13.72; Si49 2.68 5.45 15.06; Si52 5.66 2.49 15.04; H75 6.72 1.45 15.22; O80 1.74 6.63 15.76; O82 3.37 4.50 16.18; H83 5.28 6.46 17.96; H84 4.06 4.87 16.80; N85 5.26 5.45 17.89; H86 5.28 2.89 16.42; H87 6.18 5.16 17.59; H88 5.11 5.08 18.82"}, "notes_on_the_results": {"doubts": ["O82–H83 parted between the path's start and intermediate 1, where no saddle was located, so the saddles given are those of other parts of the step.", "N85–H86 parted between intermediate 2 and the path's end, where no saddle was located, so the saddles given are those of other parts of the step.", "Intermediate 1 lies 0.83 eV above the path's start. No path up to it was converged, so a higher saddle may lie there.", "Another proposed path, which might be lower, came to nothing in DFT. It reacted in another way first."]}, "run_times": ["relaxations with the learned potential PET-MAD and D3(BJ) (81 atoms): 64 s on 8 vCPUs (AMD EPYC).", "r²SCAN+rVV10 relaxation, with the learned potential PET-MAD choosing the steps, 17 runs (81 to 88 atoms): 33 to 281 s each on 16 vCPUs (AMD EPYC, AMD EPYC 9755, Intel Xeon, Intel Xeon 6975P-C, Intel Xeon Platinum 8488C).", "r²SCAN+rVV10 single point, with a search for lower electronic states, 22 runs (81 to 88 atoms): 48 to 274 s each on 16 vCPUs (AMD EPYC, AMD EPYC 9755, Intel Xeon, Intel Xeon Platinum 8488C).", "search for the step's paths with the learned potential PET-MAD and D3(BJ) (88 atoms): 2,356 s on 16 vCPUs (AMD EPYC).", "starts for a second search with the learned potential PET-MAD and D3(BJ) (88 atoms): 149 s on 8 vCPUs (Intel Xeon).", "searches for saddles and their ends with a learned potential, and not DFT (88 atoms): 99 s on one shared H100.", "single points on a second search's paths with the learned potential PET-MAD and D3(BJ) (88 atoms): 167 s on 4 vCPUs (Intel Xeon).", "r²SCAN+rVV10 relaxation of a molecule in the DFT code, with the learned potential PET-MAD choosing the steps, 4 runs (3 to 4 atoms): 9 to 30 s each on 8 vCPUs (AMD EPYC).", "r²SCAN+rVV10 single point of a molecule in the DFT code, with a search for lower electronic states, 4 runs (3 to 4 atoms): 13 to 25 s each on 8 vCPUs (AMD EPYC).", "r²SCAN+rVV10 search for saddles and their ends in the DFT code, with the learned potential PET-MAD choosing the steps (88 atoms): 2,704 s on 16 vCPUs (AMD EPYC).", "search for the lowest product with the learned potential PET-MAD and D3(BJ), 2 runs (84 to 88 atoms): 176 to 259 s each on 16 vCPUs (AMD EPYC).", "first guesses at the step's saddles with the learned potential PET-MAD and D3(BJ) (84 atoms): 257 s on 16 vCPUs (AMD EPYC).", "relaxations with a learned potential, and not DFT (84 atoms): 44 s on one shared H100.", "checks of the proposed structures with the learned potential PET-MAD and D3(BJ) (84 atoms): 21 s on 8 vCPUs (AMD EPYC).", "rev-vdW-DF2 single point of a molecule in the DFT code, with a search for lower electronic states, 3 runs (3 to 4 atoms): 9 to 29 s each on 8 vCPUs (AMD EPYC, Intel Xeon).", "RPBE single point of a molecule in the DFT code, with a search for lower electronic states, 3 runs (3 to 4 atoms): 6 to 18 s each on 8 vCPUs (AMD EPYC, Intel Xeon).", "HSE06-D3(BJ) single point of a molecule in the DFT code, with a search for lower electronic states, 3 runs (3 to 4 atoms): 11 to 23 s each on 8 vCPUs (AMD EPYC, Intel Xeon).", "ωB97M-V single point of a molecule in the DFT code, with a search for lower electronic states, 3 runs (3 to 4 atoms): 30 to 79 s each on 8 vCPUs (AMD EPYC, Intel Xeon).", "rev-vdW-DF2 single point, with a search for lower electronic states (81 atoms): 84 s on 16 vCPUs (Intel Xeon).", "RPBE single point, with a search for lower electronic states (81 atoms): 52 s on 16 vCPUs (Intel Xeon).", "HSE06-D3(BJ) single point, with a search for lower electronic states (81 atoms): 276 s on 16 vCPUs (AMD EPYC).", "ωB97M-V single point, with a search for lower electronic states (81 atoms): 866 s on 16 vCPUs (AMD EPYC 9R45).", "rev-vdW-DF2 single points on 4 structures in the DFT code, with a search for lower electronic states (88 atoms): 386 s on 16 vCPUs (AMD EPYC 9755).", "RPBE single points on 4 structures in the DFT code, with a search for lower electronic states (88 atoms): 263 s on 16 vCPUs (AMD EPYC 9755).", "HSE06-D3(BJ) single points on 4 structures in the DFT code, with a search for lower electronic states (88 atoms): 63 s on one H100.", "ωB97M-V single points on 4 structures in the DFT code, with a search for lower electronic states (88 atoms): 147 s on one H100.", "r²SCAN+rVV10 force constants by finite differences in the DFT code, 5 runs (81 to 88 atoms): 691 to 2,281 s each on 16 vCPUs (AMD EPYC 9755, Intel Xeon).", "r²SCAN+rVV10 force constants by finite differences in the DFT code, 3 runs (3 to 4 atoms): 32 to 109 s each on 8 vCPUs (AMD EPYC, Intel Xeon).", "search for adsorbed complexes with the learned potential PET-MAD and D3(BJ), 2 runs (88 atoms): 426 to 657 s each on 16 vCPUs (AMD EPYC, Intel Xeon).", "single points of a molecule or a capped cluster in HSE06-D3(BJ), ωB97M-V, r²SCAN+rVV10, in a triple-zeta basis, in the DFT code, 8 runs (3 to 31 atoms): 2 to 83 s each on 8 vCPUs (AMD EPYC, AMD EPYC 9755, Intel Xeon).", "CCSD(T) of a molecule or a capped cluster in a triple-zeta basis, with MP2 in a quadruple-zeta one, in the DFT code, 5 runs (24 to 31 atoms): 149 to 737 s each on 32 vCPUs (AMD EPYC, AMD EPYC 9755, Intel Xeon Platinum 8488C).", "CCSD(T) of a molecule or a capped cluster in a triple-zeta basis, with MP2 in a quadruple-zeta one, in the DFT code, 3 runs (3 to 4 atoms): 3 to 6 s each on 8 vCPUs (AMD EPYC, AMD EPYC 9755)."]}